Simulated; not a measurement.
{"series": "Capture at the levels of Hf_Si–Hf_Si in α-quartz SiO₂", "what_changes": "the charge", "about": "These values are gathered from the members' own records, and the series may have further members that aren't given here. A pair of members is compared in the methods that have both. The methods disagree on it if two put it in opposite orders, each by more than any stated margin, and it's otherwise too close to tell if one is within that margin. Signs are counted likewise. A percentage is null where the mean size is within the margin. Agreement between methods doesn't show that they're right.", "quantities": [{"quantity": "the level above the valence band, in eV", "methods_and_checks": ["DFT, in supercells of 120 to 224 sites, with the screened hybrid HSE06, r²SCAN with 1/ε∞ of exact exchange (DD-r²SCAN), the middle-range hybrid HISS and plain r²SCAN. Each has its own band edges and its own curves, along the line between the two charges' minima. A small v is a vacancy. HSE06's levels passed their lab check, missing 55 measured ones, mostly in Si, Ge and GaN, by 0.13 eV on average (10% of the gap), while HISS's and r²SCAN's failed it. HSE06's differences within a host missed by 0.14 eV, nearly their own mean size, its only three in oxides were about 0.4 eV too shallow, and no gate oxide or silicon nitride was checked."], "members": [{"member": "(+1/0)", "note": "Its own record has further notes. In Hf_Si–Hf_Si(+1), Hf has left its site. It's outside the gap in r²SCAN.", "HSE06": 0.6, "DD-r²SCAN": 2.38, "HISS": 1.28, "r²SCAN": -0.17}, {"member": "(0/-1)", "note": "Its own record has further notes.", "HSE06": 7.15, "DD-r²SCAN": 8.87, "HISS": 7.92, "r²SCAN": 6.21}], "agreement": {"margin": 0.03, "all methods": {"on_each_pair's_order": {"disagree": 0}}, "DD-r²SCAN against HSE06": {"on_each_member's_sign": {"agree": 2, "disagree": 0}, "on_each_pair's_order": {"disagree": 0}, "mean_difference": 1.75, "mean_absolute_difference_as_percent_of_the_mean_size": 45.2, "mean_absolute_difference_in_changes_between_members_as_percent_of_their_mean_size": 0.9}, "HISS against HSE06": {"on_each_member's_sign": {"agree": 2, "disagree": 0}, "on_each_pair's_order": {"disagree": 0}, "mean_difference": 0.725, "mean_absolute_difference_as_percent_of_the_mean_size": 18.7, "mean_absolute_difference_in_changes_between_members_as_percent_of_their_mean_size": 1.4}, "r²SCAN against HSE06": {"on_each_pair's_order": {"disagree": 0}, "mean_difference": -0.855, "mean_absolute_difference_as_percent_of_the_mean_size": 22.1, "mean_absolute_difference_in_changes_between_members_as_percent_of_their_mean_size": 2.6}}}, {"quantity": "the mean of the two charges' relaxation energies, in eV", "methods_and_checks": ["DFT, in supercells of 120 to 224 sites, with the screened hybrid HSE06, r²SCAN with 1/ε∞ of exact exchange (DD-r²SCAN), the middle-range hybrid HISS and plain r²SCAN. Each has its own band edges and its own curves, along the line between the two charges' minima. A small v is a vacancy. These missed their lab check: 20 in HSE06, mostly in GaN, were too large by 0.17 eV on average (53% of their mean), as an offset and not a factor, though changes within a host were good to 28%."], "members": [{"member": "(+1/0)", "note": "Its own record has further notes. In Hf_Si–Hf_Si(+1), Hf has left its site. HSE06's, HISS's and r²SCAN's rest on an extended curve.", "DD-r²SCAN": 2.3, "HISS": 2.2}, {"member": "(0/-1)", "note": "Its own record has further notes. HSE06's, DD-r²SCAN's, HISS's and r²SCAN's rest on an extended curve.", "DD-r²SCAN": 2.49, "HISS": 2.4}]}]}